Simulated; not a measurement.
{"formula": "BaIn2CrF8", "space_group": "P-1", "property": "magnetocrystalline anisotropy and orbital moments", "method": {"name": "r²SCAN with spin–orbit coupling, in the projected form, by second variation", "program": "dft", "known_error": "Our tests hardly cover such a crystal, and so don't give its error. r²SCAN has no unique form for spins that can tilt. On 60 random magnets with small cells, in the DFT code but with older PAW data and coarser k-meshes, the spin–orbit part in its multicollinear form, which we trust less, differed from the projected form's by a median of 21%, and had the other sign for 6. In the projected form, second variation came within 10% of self-consistent runs for 56 of the 58 of those that had both."}, "notes": ["These values belong to the calculated collinear order, which may well not be the real one, and another order would have others.", "The anisotropy field is 2K/M, the magnetic hardness is √(K/μ₀M²), and the bound on the energy product is for a coercivity as large as that field.", "None of the insulators with first-row d³ or high-spin d⁵ ions that we set against measurement had a measured anisotropy over 0.3 meV per magnetic atom. Where the calculated one was larger, PBE and r²SCAN have differed by as much as a factor of two or three.", "The anisotropy is for 0 K, and includes the dipolar energy. We haven't tested the orbital moments against measurements.", "The remaining notes are on the crystal's structure and ground state.", "In our tests on five chlorides and bromides, the gap in r²SCAN with a U was up to 1.5 eV too narrow. We have tested no fluoride, whose gap may be several eV too narrow.", "r²SCAN+U can choose the wrong magnetic order, or give one to a crystal that really has none."], "caution": "Some of these results are doubtful; see the notes after them.", "values": {"anisotropy_constant_MJ_per_m3": 0.31, "anisotropy_energy_meV_per_magnetic_atom": 0.38, "easy_axis": "[1 0.80 0.33]", "hard_axis": "[−0.32 −0.77 1]", "direction_is_clear_of_the_known_error": null, "anisotropy_field_T": 3.3, "magnetic_hardness_parameter": 2.61, "bound_on_the_energy_product_kJ_per_m3": 11, "spin_magnetisation_T": 0.24, "orbital_moments_μB": {"spins along [1 0.80 0.33]": {"Cr": -0.031}, "spins along [−0.58 1 0.13]": {"Cr": -0.01}}}, "structure": {"cell": {"a": 6.334, "b": 4.317, "c": 7.589, "alpha": 80.39, "beta": 77.21, "gamma": 74.98}, "sites": [["Ba", "1a", 0, 0, 0], ["In", "2i", 0.4315, 0.4305, 0.6804], ["Cr", "1b", 0, 0, 0.5], ["F", "2i", 0.0678, 0.6041, 0.6665], ["F", "2i", 0.2221, 0.836, 0.2864], ["F", "2i", 0.3468, -0.0366, 0.7217], ["F", "2i", 0.2861, 0.4117, 0.9516]], "relaxed_in": "r²SCAN+U (U = 1 eV on Cr)", "starting_structure": "a calculated one from the Alexandria database"}, "ground_state": {"method": "r²SCAN+U", "program": "dft", "energy_above_hull_meV_per_atom": 82, "magnetic_order": "ferromagnetic", "kind_of_order_is_decided_in_this_method": false}, "notes_on_the_results": {"notes": ["These values may be far off, even in sign, since it is an insulator whose Cr has 4 of one spin's d orbitals, and none of the other's, over 80% full.", "Spin–orbit coupling is added to the collinear state by second variation. In r²SCAN the spin moments within atomic spheres are Cr 3.03 μB. This calculation leaves out the U, so its moments and gap differ from the ground state's. Without spin–orbit coupling, and on a rough k-mesh, the gap is about 2.2 eV.", "The easiest direction comes out as [1 0.80 0.33]. Spins along [−0.58 1 0.13] cost 0.379 meV per magnetic atom more, and along [−0.32 −0.77 1], the hardest, 0.410. The barrier between the first two is K = 0.313 MJ/m³.", "In meV per magnetic atom, the energy along [−0.58 1 0.13] less that along [1 0.80 0.33] is made of +0.390 from spin–orbit coupling in second variation and −0.011 from the dipolar fields between the atoms (without a sample's shape). Half the change in each element's spin–orbit energy is Ba +0.001, In −0.002, Cr +0.398, F −0.005. That splits what two elements cause together equally between them, and would add up to the first part if second order were exact.", "Orbital moments are means over a site's atoms, projected on orthogonalised (Löwdin) atomic orbitals, in second variation, and positive where parallel to the atom's spin.", "The dipolar part is summed over the spin density of the run without spin–orbit coupling. It leaves out each atom's field on itself, taking an atom to be all the points that lie nearest to it. With touching spheres as the atoms, it would be +0.032 meV per magnetic atom, in place of −0.011.", "In its projected form, r²SCAN sees the spin density only along the direction that is being tested, so a tilt of the spins away from that direction has no exchange field.", "The finest k-mesh has 512 points, with a smearing of 0.05 eV. The directions are compared by their free energies at that smearing. The PAW data and the cutoff, of 627 eV, are the defaults of the DFT code.", "The remaining notes are on the crystal's structure and ground state.", "The crystal's relaxation moved far from the starting structure.", "The magnetic order is undecided, since the lowest states are too close to rank with confidence.", "The gap depends on the order: in r²SCAN+U and on the same k-points, another state, with opposed spins and no net moment, has a gap that is 0.05 eV wider."]}, "run_times": {"this_property": ["r²SCAN single point (12 atoms, 64 k-points, spin-polarised): 37 s on 4 vCPUs (Intel Xeon).", "NumPy and SciPy, dipolar sum over the spin density: 12 s on 4 vCPUs (Intel Xeon).", "r²SCAN single point with force-theorem magnetic anisotropy, continued from the converged state, 2 runs (12 atoms, 64 k-points, spin-polarised): 81 s and 3.9 min (512-point k-mesh for the non-self-consistent bands) on 4 vCPUs (Intel Xeon).", "Together these used 24 vCPU-minutes."]}}